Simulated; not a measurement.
{"formula": "La2MgAu4Ge3", "space_group": "P-4m2", "property": "Bader charges", "method": {"name": "r²SCAN, with Bader's analysis of the density", "program": "our DFT code", "known_error": "In our tests on over 100 crystals, our DFT code's and VASP's mean charges of an element differed by 0.01 e in the median, and by about 0.3 e at most, in perchlorates, where our DFT code's match a calculation with all the electrons."}, "notes": ["Sites are numbered by element in the order of the structure's list, and are given only where an element's atoms differ by 0.05 e or more.", "A Bader charge is not an oxidation state: in a salt it's usually smaller, and in an alloy it also counts how the atoms share the space.", "Our own script averages the atoms' charges, and gives any maximum of the density on a bond between two like atoms of a non-metal or metalloid to those atoms.", "Electrons between the atoms, as in an electride, count as an atom's unless the density has a maximum there.", "The values leave out spin–orbit coupling."], "values": {"mean_charges_e": {"La": 1.63, "Mg": 1.56, "Au": -1.14, "Ge": -0.08}, "charges_of_unlike_sites_e": {"Au1": -0.73, "Au2": -0.7, "Au3": -1.56, "Ge1": -0.17, "Ge2": -0.04}, "mean_basin_volumes_Å3": {"La": 22.6, "Mg": 6.3, "Au": 26.1, "Ge": 18.9}}, "structure": {"cell": {"a": 4.392, "c": 11.025}, "sites": [["La", "2g", 0, 0.5, 0.2668], ["Mg", "1a", 0, 0, 0], ["Au", "1c", 0.5, 0.5, 0.5], ["Au", "1d", 0, 0, 0.5], ["Au", "2g", 0, 0.5, 0.8629], ["Ge", "1b", 0.5, 0.5, 0], ["Ge", "2g", 0, 0.5, 0.635]], "relaxed_in": "r²SCAN", "starting_structure": "a calculated one from the Alexandria database"}, "ground_state": {"method": "r²SCAN", "program": "our DFT code", "energy_above_hull_meV_per_atom": 31, "magnetic_order": "none"}, "run_times": {"this_property": ["Our DFT code, r²SCAN single point with Bader charges (10 atoms, 384 k-points): 32 s on 4 vCPUs (AMD EPYC)."]}}